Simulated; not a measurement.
{"formula": "Cu3Pd3Se8", "space_group": "R-3m", "property": "electric field gradients and quadrupole couplings", "method": {"name": "r²SCAN", "program": "dft", "known_error": "In our tests on 74 crystals, 83 quadrupole couplings of various elements lay typically 10% from the measured ones, and within 25% four times in five, though small ones can be far off."}, "notes": ["The gradients are for atoms at rest. Vzz is the tensor's principal value of largest size. A coupling is the size of eQVzz/h, for the isotope's tabulated quadrupole moment Q (Stone, IAEA, INDC(NDS)-0833, 2021). A site's number counts its element's sites in the structure's order."], "caution": "Some of these results are doubtful; see the notes after them.", "structure": {"cell": {"a": 7.404, "c": 17.799}, "sites": [["Cu", "3a", 0, 0, 0], ["Cu", "6c", 0, 0, 0.3813], ["Pd", "9d", 0.5, 0, 0.5], ["Se", "6c", 0, 0, 0.2432], ["Se", "18h", 0.1552, 0.8448, 0.0853]], "relaxed_in": "r²SCAN", "starting_structure": "a calculated one from the Alexandria database"}, "values": {"sites": {"Cu1": {"Vzz_1e21_V_per_m2": -0.58, "asymmetry": 0.0, "Vzz_axis": "along c", "isotope": "63Cu", "quadrupole_coupling_size_MHz": 3.1, "highest_NQR_line_MHz": 1.55}, "Cu2": {"Vzz_1e21_V_per_m2": 0.59, "asymmetry": 0.0, "Vzz_axis": "along c (towards a neighbouring Se)", "isotope": "63Cu", "quadrupole_coupling_size_MHz": 3.16, "highest_NQR_line_MHz": 1.58}, "Pd": {"Vzz_1e21_V_per_m2": null}, "Se1": {"Vzz_1e21_V_per_m2": null}, "Se2": {"Vzz_1e21_V_per_m2": -9.11, "asymmetry": 0.09}}}, "ground_state": {"method": "r²SCAN", "program": "dft", "energy_above_hull_meV_per_atom": 24, "magnetic_order": "none"}, "notes_on_the_results": {"notes": ["In 10²¹ V/m², Vzz comes out as −3.38 (asymmetry 0.63) at Pd. That isn't given as a value, since it's what is left of large parts that cancel, on which our codes have disagreed.", "In 10²¹ V/m², Vzz comes out as +0.18 (asymmetry 0.00) at Se1. That isn't given as a value, since it changes much with the k-points.", "By Löwdin's projections, Cu1's d orbitals hold 9.58 electrons, and dxy + dx²−y² − (dxz + dyz)/2 − dz² is −0.01, with z along the axis of Vzz; Cu2's d orbitals hold 9.69 electrons, and dxy + dx²−y² − (dxz + dyz)/2 − dz² is −0.02, with z along the axis of Vzz. These counts move charge from anions to cations, so they compare only between sites with like neighbours, and to about 0.03 electron. A positive imbalance makes Vzz more positive, but uneven p orbitals, which aren't counted, often outweigh it.", "At Se2, a coarser mesh of k-points may change the gradient by up to a quarter, or by 0.04 × 10²¹ V/m² where it is small."]}, "run_times": {"this_property": ["r²SCAN single point with electric field gradients (14 atoms, 9×9×9 k-mesh): 18 s on 16 vCPUs (AMD EPYC).", "r²SCAN single point with electric field gradients (14 atoms, 7×7×7 k-mesh): 28 s on 4 vCPUs (AMD EPYC).", "r²SCAN single point (14 atoms, 7×7×7 k-mesh): 44 s on 4 vCPUs (AMD EPYC).", "Together these used 9.6 vCPU-minutes."]}}